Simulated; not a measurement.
{"formula": "Ni6Ge2As", "space_group": "P-62m", "property": "relaxed structure and formation energy", "method": {"name": "r²SCAN", "program": "dft", "known_error": "On alloys and other crystals with few anions or none in our tests, it missed measured formation enthalpies by 0.05 eV per atom and volumes by 1.5% on average. Its competing phases and elements may have used any of our builds. Put on one zero, their energies agreed within 0.13 meV per atom in nine of ten, but about one magnetic run in fifty ended in another state."}, "notes": ["The hull is built from a list of measured and predicted phases of these elements, in the same method. Most of those were relaxed by a learned potential and then loosely by DFT, which in a few left the potential's cell as it was.", "In our tests the cohesive energies of 22 transition metals missed by 0.4 eV per atom on average, and a compound carries its elements' errors in proportion.", "The states at the Fermi level are averaged over about 0.1 eV.", "A label such as Ni1 counts that element's sites, in the structure's order.", "The formation energy is relative to ferromagnetic fcc Ni, diamond Ge and black As (not its usual form).", "Our list of phases has no other structure of this formula, so none was compared."], "structure": {"cell": {"a": 6.182, "c": 3.253}, "sites": [["Ni", "3f", 0.2644, 0, 0], ["Ni", "3g", 0.607, 0, 0.5], ["Ge", "2c", "1/3", "2/3", 0], ["As", "1b", 0, 0, 0.5]], "relaxed_in": "r²SCAN", "before_relaxation": {"source": "a guess, made by putting other elements into another crystal's structure, and relaxing or resizing it with learned potentials", "space_group": "P-62m", "cell": {"a": 6.169, "c": 3.27}, "sites": [["Ni", "3f", 0.2638, 0, 0], ["Ni", "3g", 0.6046, 0, 0.5], ["Ge", "2c", "1/3", "2/3", 0], ["As", "1b", 0, 0, 0.5]]}}, "values": {"formation_energy_eV_per_atom": -0.249, "energy_above_hull_meV_per_atom": 20, "cohesive_energy_eV_per_atom": 4.53, "band_gap_eV": 0.0, "states_at_fermi_level_per_eV_per_atom": 0.22, "unenhanced_sommerfeld_coefficient_mJ_per_K2_per_mol_of_atoms": 0.51, "density_g_per_cm3": 8.83, "volume_Å3_per_atom": 11.96, "magnetic_order": "none", "dimensions_of_bonding": 3, "is_polar": false, "nearest_neighbours_Å": {"Ni–Ge": 2.3, "Ni–As": 2.31}, "neighbours": {"Ni1": "2 Ge at 2.30 Å, 2 As at 2.31 Å and 8 Ni (2 at 2.67, 4 at 2.69 and 2 at 2.83 Å)", "Ni2": "1 As at 2.43 Å, 4 Ge at 2.50 Å and 6 Ni (2 at 2.67 and 4 at 2.69 Å)", "Ge": "9 Ni (3 at 2.30 and 6 at 2.50 Å)", "As": "9 Ni (6 at 2.31 and 3 at 2.43 Å) [AsNi₉ tricapped trigonal prism]"}, "shortest_distances_of_other_pairs_Å": {"Ge–Ge": 3.25}, "lowest_mixture_of_other_formulas": [{"formula": "Ni3Ge", "space_group": "Pm-3m", "share_of_atoms": 0.431, "formation_energy_eV_per_atom": -0.244, "structure_is_from": "the Materials Project"}, {"formula": "Ni5Ge3", "space_group": "C2/c", "share_of_atoms": 0.306, "formation_energy_eV_per_atom": -0.27, "structure_is_from": "the Materials Project"}, {"formula": "Ni11As8", "space_group": "P4_12_12", "share_of_atoms": 0.264, "formation_energy_eV_per_atom": -0.309, "structure_is_from": "the Materials Project"}], "energy_above_that_mixture_meV_per_atom": 20}, "notes_on_the_results": {"notes": ["DFT reaches this structure both by itself and after a learned potential has taken the relaxation's first steps. No distortion of lower symmetry was looked for, except any that an order of spins or orbitals brings, so the crystal may be unstable against one.", "The relaxed crystal is itself among the listed phases, one built by analogy with a form of Ni₆Ge₂P.", "No lower state came from starting with parallel spins."]}, "run_times": {"relaxation_and_ground_state": ["The learned potential PET-OMat, first guess at the structure, which DFT may not use (9 atoms): 11 s on 4 vCPUs (AMD EPYC).", "r²SCAN single point, 6 runs (9 atoms): from 9 s (396 k-points, light settings) to 22 s (396 k-points, spin-polarised, light settings) on 4 vCPUs (AMD EPYC), summing to 89 s.", "r²SCAN relaxation, 4 runs (9 atoms): from 17 s (200 k-points, 7 steps) to 38 s (432 k-points, 11 steps) on 4 vCPUs (AMD EPYC), summing to 1.9 min.", "r²SCAN single point with band energies (9 atoms, 588 k-points, bands at 196 k-points): 13 s on 16 vCPUs (AMD EPYC).", "Together these used 18 vCPU-minutes."]}}